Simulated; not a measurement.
{"formula": "Mn2VO4", "space_group": "P1", "property": "effective masses", "method": {"name": "r²SCAN+U without spin–orbit coupling or phonons, as the bare bands' conductivity masses, averaged over each edge's carriers at 300 K", "program": "The DFT code and BoltzTraP2 26.3.1"}, "notes": ["A carrier's mass is the harmonic mean over directions.", "The distance to the next band is the least at one k-point, among the states within 0.1 eV of the edge.", "A density-of-states mass is that of one band with both spins which would hold as many carriers.", "The moments are held in their order, which a real crystal may have lost at 300 K. Another order, even of nearly the same energy, can halve or double a heavy mass.", "Values are capped at 50 mₑ. A heavier mass is only rough, and the interpolation's noise can make it far too light.", "These masses can depend strongly on the U, and with the same U two codes differed by a quarter in one of our tests. Real carriers in such a crystal may hop as small polarons, which are left out.", "Coordinates of k are in the reciprocal axes of the conventional cell.", "The remaining notes are on the crystal's structure and ground state.", "In our tests on oxides, the gap in r²SCAN with a U missed measured ones by 0.5 eV on average, and was about as often too wide as too narrow.", "r²SCAN+U can choose the wrong magnetic order, or give one to a crystal that really has none."], "caution": "Some of these results are doubtful; see the notes after them.", "values": {"electron_mass_mₑ": 24, "electron_masses_by_direction_mₑ": {"at 8° from [1−10]": 13, "at 8° from [110]": 26, "along c": "over 50"}, "electron_density_of_states_mass_mₑ": 7.2, "effective_density_of_conduction_states_at_300_K_per_cm3": 4.8e+20, "conduction_bottom_at": "zone-boundary point k = (0, 0, 0.5)", "distance_to_the_next_conduction_band_of_its_spin_eV": 0.01, "distance_to_the_conduction_bottom_of_the_other_spin_eV": 0.94, "hole_mass_mₑ": 3.7, "hole_masses_by_direction_mₑ": {"at 3° from the normal to the ac plane": 1.4, "at 3° from a": 12, "along c": "over 50"}, "hole_density_of_states_mass_mₑ": 2.9, "effective_density_of_valence_states_at_300_K_per_cm3": 1.2e+20, "valence_top_at": "zone-boundary point k = (0.5, −0.5, 0)", "distance_to_the_next_valence_band_of_its_spin_eV": 0.02, "distance_to_the_valence_top_of_the_other_spin_eV": 1.18}, "structure": {"cell": {"a": 6.101, "b": 6.11, "c": 17.065, "alpha": 89.96, "beta": 90.37, "gamma": 90.8}, "sites": [["Mn", "1a", 0, 0, 0], ["Mn", "1a", 0.0078, 0.2458, 0.1889], ["Mn", "1a", 0.2443, 0.7531, 0.624], ["Mn", "1a", 0.2481, 0.2502, 0.3734], ["Mn", "1a", 0.2459, 0.2543, 0.874], ["Mn", "1a", 0.4909, 0.258, 0.0651], ["Mn", "1a", 0.5016, 0.7436, 0.4334], ["Mn", "1a", 0.5014, 0.4964, 0.25], ["Mn", "1a", 0.5049, 0.7418, 0.9382], ["Mn", "1a", 0.4991, 0.5028, 0.749], ["Mn", "1a", 0.7455, 0.7545, 0.622], ["Mn", "1a", 0.7448, 0.7488, 0.1253], ["Mn", "1a", 0.9865, 0.7534, 0.3161], ["Mn", "1a", 0.9975, 0.0039, 0.5011], ["Mn", "1a", 0.9945, 0.7616, 0.8116], ["Mn", "1a", 0.9979, 0.2409, 0.6858], ["V", "1a", 0.2398, 0.7536, 0.1281], ["V", "1a", 0.4991, 0.9986, 0.2496], ["V", "1a", 0.4901, 0.258, 0.5631], ["V", "1a", 0.5017, 0.005, 0.7532], ["V", "1a", 0.7404, 0.2436, 0.3763], ["V", "1a", 0.75, 0.2558, 0.8765], ["V", "1a", 0.9952, 0.5147, 0.5003], ["V", "1a", 1.0008, 0.5013, 1.0015], ["O", "1a", 0.0163, 0.5154, 0.1168], ["O", "1a", 0.0225, 0.9627, 0.122], ["O", "1a", 0.2095, 0.2769, 0.9969], ["O", "1a", 0.2196, 0.7303, 0.4968], ["O", "1a", 0.237, 0.7307, 0.0095], ["O", "1a", 0.2293, 0.2556, 0.5031], ["O", "1a", 0.2486, 0.7652, 0.2423], ["O", "1a", 0.2745, 0.7678, 0.7473], ["O", "1a", 0.2944, 0.2488, 0.2514], ["O", "1a", 0.2869, 0.2199, 0.7502], ["O", "1a", 0.472, 0.5317, 0.1349], ["O", "1a", 0.4796, 0.9787, 0.1322], ["O", "1a", 0.4916, 0.5048, 0.6201], ["O", "1a", 0.4999, 0.013, 0.6233], ["O", "1a", 0.5092, 0.0195, 0.3668], ["O", "1a", 0.5175, 0.0148, 0.8667], ["O", "1a", 0.5232, 0.4602, 0.8722], ["O", "1a", 0.5192, 0.4724, 0.3645], ["O", "1a", 0.7038, 0.7499, 0.2499], ["O", "1a", 0.7122, 0.7841, 0.7422], ["O", "1a", 0.7427, 0.2337, 0.2572], ["O", "1a", 0.7359, 0.2666, 0.4995], ["O", "1a", 0.7341, 0.2382, 0.7594], ["O", "1a", 0.7627, 0.2698, 0.993], ["O", "1a", 0.7859, 0.7482, 0.4987], ["O", "1a", 0.7896, 0.7239, 0.0027], ["O", "1a", 0.9781, 0.0296, 0.3884], ["O", "1a", 0.9711, 0.0423, 0.878], ["O", "1a", 0.9834, 0.4775, 0.3902], ["O", "1a", 0.9798, 0.4882, 0.8826], ["O", "1a", 0.9888, 0.5025, 0.6091], ["O", "1a", 0.9987, 0.9828, 0.6125]], "relaxed_in": "r²SCAN+U (U = 1.7 eV on Mn and 1 eV on V)", "starting_structure": "a calculated one from the Materials Project"}, "ground_state": {"method": "r²SCAN+U", "program": "dft", "energy_above_hull_meV_per_atom": 29, "magnetic_order": "ferrimagnetic"}, "notes_on_the_results": {"notes": ["Electrons, whose edge lies at the zone-boundary point k = (0, 0, 0.5): 12.7 mₑ at 8° from [1−10], 26.3 at 8° from [110] and 140 along c, with a harmonic mean of 24.3. Their density-of-states mass, that of one band with both spins which would hold as many carriers as all their valleys do, is 7.18 mₑ. At the edge's own wavevector, the next band of its spin lies 0.11 eV higher. Among the states within 0.1 eV of the edge, that vertical distance falls to about 0.01 eV. The other spin's edge lies about 0.94 eV higher.", "Holes, whose edge lies at the zone-boundary point k = (0.5, −0.5, 0): 1.36 mₑ at 3° from the normal to the ac plane, 11.6 at 3° from a and 430 along c, with a harmonic mean of 3.65. Their density-of-states mass, that of one band with both spins which would hold as many carriers as all their valleys do, is 2.90 mₑ. At the edge's own wavevector, the next band of its spin lies 0.07 eV lower. Among the states within 0.1 eV of the edge, that vertical distance falls to about 0.02 eV. The other spin's edge lies about 1.18 eV lower.", "HSE06 puts the conduction bottom at zone-boundary point k = (0.5, −0.5, 0), so the electrons' masses may differ from these.", "The gap of these bands, 0.28 eV, is well under HSE06's, 1.22, but HSE06 can overstate the gaps of such compounds, so either may be the nearer.", "The real crystal may be a metal, without these band edges.", "The remaining notes are on the crystal's structure and ground state.", "Another structure of this formula, one built by analogy in space group C2/c, lies 20 meV per atom below the crystal."], "on_the_method": {"known_error": "We have no test on magnets or on bands as narrow as its electrons' and holes', whose masses depend strongly on the functional and the U, and whose real carriers often hop as small polarons."}}, "run_times": {"this_property": ["r²SCAN+U single point with band energies, 10 runs (56 atoms, 128 k-points, spin-polarised): from 7.5 min (bands at 1 k-point) to 14 min (bands at 134 k-points) on 16 vCPUs, summing to 1.9 h.", "BoltzTraP2, band interpolation and Boltzmann transport (56 atoms, 19 bands, 514 irreducible k-points): 7 s on 4 vCPUs (Intel Xeon).", "Together these used 30 vCPU-hours."]}}